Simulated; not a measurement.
{"formula": "K3Mo10O30", "space_group": "C2/m", "property": "relaxed structure and ground state", "method": {"name": "AM05", "program": "VASP 6.6.1", "in_general": "The crystal is relaxed with density functional theory in VASP, a plane-wave PAW code, using AM05, a GGA functional, with spin. DFT starts from a learned potential's guess (PET-MAD or PET-OMat) where that lies near the starting structure, and from the starting structure too where the guess goes far. A few collinear magnetic orders are tried wherever a moment survives, and the relaxation keeps the starting symmetry unless such an order lowers it. All this is at 0 K, for perfectly ordered crystals, without zero-point energy, spin–orbit coupling, a Hubbard U or long-range dispersion forces. VASP gives the energies, forces and stresses, and our own optimiser moves the atoms and the cell, with the stress corrected for the finite cutoff."}, "values": {"volume_Å3_per_atom": 14.78, "density_g_per_cm3": 4.07, "band_gap_eV": 0.0, "magnetic_order": "none"}, "structure": {"cell": {"a": 19.088, "b": 7.532, "c": 10.243, "beta": 120.3}, "sites": [["K", "2a", 0, 0, 0], ["K", "4i", 0.316, 0, 0.7684], ["Mo", "4i", 0.2799, 0, 0.3266], ["Mo", "8j", 0.0757, 0.2454, 0.4589], ["Mo", "8j", 0.14, 0.25, 0.8449], ["O", "4e", 0.25, 0.25, 0], ["O", "4i", 0.0775, 0, 0.4881], ["O", "4i", 0.1436, 0, 0.8294], ["O", "4i", 0.1866, 0, 0.1673], ["O", "4i", 0.2603, 0, 0.4721], ["O", "4i", 0.3447, 0, 0.1896], ["O", "4i", 0.417, 0, 0.5068], ["O", "8j", 0.0389, 0.2519, 0.6463], ["O", "8j", 0.0934, 0.2775, 0.9468], ["O", "8j", 0.0954, 0.2476, 0.3152], ["O", "8j", 0.1814, 0.258, 0.6605]], "relaxed_in": "AM05", "starting_structure": "a measured one from the Crystallography Open Database", "before_relaxation": {"space_group": "C2/m", "cell": {"a": 18.255, "b": 7.564, "c": 9.894, "beta": 117.6}, "sites": [["K", "2a", 0, 0, 0], ["K", "4i", 0.3118, 0, 0.7803], ["Mo", "4i", 0.2741, 0, 0.3264], ["Mo", "8j", 0.0795, 0.2446, 0.4572], ["Mo", "8j", 0.1385, 0.2501, 0.8463], ["O", "4e", 0.25, 0.25, 0], ["O", "4i", 0.0801, 0, 0.4891], ["O", "4i", 0.1412, 0, 0.8305], ["O", "4i", 0.1809, 0, 0.1633], ["O", "4i", 0.2502, 0, 0.474], ["O", "4i", 0.3437, 0, 0.187], ["O", "4i", 0.4109, 0, 0.5067], ["O", "8j", 0.0379, 0.254, 0.6459], ["O", "8j", 0.0884, 0.2821, 0.9508], ["O", "8j", 0.1014, 0.2444, 0.3085], ["O", "8j", 0.1853, 0.2578, 0.661]]}}, "measured": ["Measured at an unlisted temperature: a = 18.255 Å, b = 7.564 Å, c = 9.894 Å and β = 117.60° (Zeitschrift für Kristallographie 149, 127, 1979; COD 8103530). The relaxed volume is 5.0% larger. In the measured cell, the relaxed fractional coordinates put every atom within 0.20 Å of its measured place."], "notes_on_the_results": {"notes": ["Relaxed K₃Mo₁₀O₃₀: space group C2/m, 43 atoms in the primitive cell, 14.78 Å³ per atom, 4.07 g/cm³", "Neighbours: K1 has 10 O (4 at 2.97, 2 at 3.08 and 4 at 3.36 Å) [2 more O at 3.92 Å]. K2 has 7 O at 2.66 to 3.04 Å. Mo1 has 6 O (2 at 1.70 to 1.71, 2 at 1.95 and 2 at 2.29 to 2.32 Å, the nearest two 105° apart) [MoO₆ octahedron, uneven bonds, angles 73 to 105°]. Mo2 and Mo3 have 6 O (5 at 1.69 to 2.03 and 1 at 2.35 to 2.39 Å) [MoO₆ octahedron, uneven bonds, angles 72 to 110°]. O1, O2 and O3 have 2 Mo at 1.87 to 1.89 Å (163 to 180° apart). O4 has 1 Mo at 1.70 Å and 1 K at 3.08 Å. O5 has 1 Mo at 1.71 Å and 1 K at 2.66 Å. O6, O7 and O8 have 3 Mo (2 at 1.89 to 1.97 and 1 at 2.29 to 2.35 Å, the nearest two 147 to 162° apart). O9 has 1 Mo at 1.69 Å and 2 K at 2.97 and 3.04 Å. O10 has 1 Mo at 1.69 Å and 2 K at 2.94 and 3.36 Å. O11 has 3 Mo (1 at 1.95, 1 at 2.03 and 1 at 2.39 Å, the nearest two 105° apart) and 1 K at 2.96 Å. The shortest Mo–Mo distance is 3.16 Å.", "Elemental O couldn't be calculated in AM05, so there is no formation energy.", "Magnetism: no moments. No lower state came from starting with parallel or opposed spins.", "Band gap (AM05): none, so it is a metal. Its Fermi level lies about 1.2 eV above a gap of about 0.8 eV, with 3 electrons between them for every 43 atoms. The density of states at the Fermi level, averaged over about 0.1 eV, is 0.09 per eV per atom."]}, "run_times": {"this_calculation": ["The learned potential PET-MAD, first guess at the structure, which DFT may not use (43 atoms): 21 s on 4 vCPUs (AMD EPYC).", "VASP, AM05 single point, 10 runs (43 atoms): from 6.0 min (10 k-points, spin-polarised, light settings) to 1.9 h (24 k-points, spin-polarised, light settings) on 32 vCPUs, summing to 10 h.", "The learned potential PET-OMat, finite-difference Hessian to precondition DFT's relaxation (43 atoms): 19 s on 4 vCPUs (AMD EPYC).", "VASP, AM05 relaxation (43 atoms, 36 k-points, 8 steps): 52 min on 32 vCPUs (AMD EPYC).", "VASP, AM05 single point with band energies (43 atoms, 72 k-points, bands at 86 k-points): 54 min on 32 vCPUs (Intel Xeon).", "Together these used 385 vCPU-hours."]}}